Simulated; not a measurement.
{"formula": "GdTmCl6", "space_group": "C2", "property": "band gap", "method": {"name": "HSE06, without phonons or spin–orbit coupling", "program": "our DFT code"}, "notes": ["The least direct gap is taken within one spin.", "Real 4f levels can lie within the gap, and absorb light below it.", "HSE06 with spin–orbit coupling isn't set up here for magnets.", "Coordinates of k are in the reciprocal axes of the conventional cell.", "The remaining notes are on the crystal's structure and ground state.", "Tm is calculated as trivalent, with its 4f electrons held in the core, so their moment and levels are left out. Its PAW file is pslibrary's, regenerated with an added f projector that was set by agreement with VASP.", "Tm's empty 4f level may really lie below the conduction band, and narrow the gap.", "r²SCAN+rVV10 can choose the wrong magnetic order, or give one to a crystal that really has none."], "caution": "The crystal's structure or ground state is in some doubt; see the notes after the results.", "values": {"band_gap_eV": 5.79, "gap_type": "indirect", "valence_top_at": "Γ", "conduction_bottom_at": "zone-boundary point k = (0, 1, 0)", "least_direct_gap_eV": 5.94, "least_direct_gap_at": "zone-boundary point k = (0, 1, 0)", "band_gap_with_spin_orbit_eV": null}, "structure": {"cell": {"a": 6.835, "b": 11.795, "c": 6.317, "beta": 111.02}, "sites": [["Gd", "2a", 0, 0, 0], ["Tm", "2a", 0, 0.6674, 0], ["Cl", "4c", 0.2203, 0.8294, 0.2527], ["Cl", "4c", 0.2349, 0.6582, 0.7563], ["Cl", "4c", 0.2469, 0.014, 0.754]], "relaxed_in": "r²SCAN+rVV10", "starting_structure": "a calculated one from the Open Quantum Materials Database"}, "ground_state": {"method": "r²SCAN+rVV10", "program": "our DFT code", "energy_above_hull_meV_per_atom": 33, "band_gap_eV": 4.1, "magnetic_order_without_the_4f_moments_of_Tm": "ferromagnetic", "kind_of_order_is_decided_in_this_method": false}, "notes_on_the_results": {"notes": ["Both edges belong to the majority spin.", "The remaining notes are on the crystal's structure and ground state.", "The magnetic order is undecided, since the lowest states are too close to rank with confidence.", "The gap depends on the order: in r²SCAN+rVV10 and on the same k-points, another state, with opposed spins and no net moment, has a gap that is 0.06 eV wider."], "on_the_method": {"known_error": "In our tests on ten ionic halides to which it gave 4 to 6 eV, HSE06 was 1.1 to 2.6 eV narrower than the measured band gap."}}, "run_times": {"this_property": ["Our DFT code, HSE06 single point with band energies (8 atoms, 3×3×3 k-mesh, bands at 7 k-points, spin-polarised): 3.6 min on 16 vCPUs (Intel Xeon)."]}}